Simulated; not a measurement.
{"formula": "Au2BiP2", "space_group": "C2/m", "property": "Bader charges", "method": {"name": "r²SCAN, with Bader's analysis of the density", "program": "our DFT code", "known_error": "In our tests on over 100 crystals, our DFT code's and VASP's mean charges of an element differed by 0.01 e in the median, and by about 0.3 e at most, in perchlorates, where our DFT code's match a calculation with all the electrons."}, "notes": ["Sites are numbered by element in the order of the structure's list, and are given only where an element's atoms differ by 0.05 e or more.", "A Bader charge is not an oxidation state: in a salt it's usually smaller, and in an alloy it also counts how the atoms share the space.", "Our own script averages the atoms' charges, and gives any maximum of the density on a bond between two like atoms of a non-metal or metalloid to those atoms.", "The values leave out spin–orbit coupling.", "The remaining notes are on the crystal's structure and ground state.", "Without spin–orbit coupling, the gap in r²SCAN of a compound of Pb, Bi or Po can be far wider than the real one, as it is in PbTe and Bi₂Te₃."], "values": {"mean_charges_e": {"Au": -0.13, "Bi": 0.56, "P": -0.15}, "charges_of_unlike_sites_e": {"Au1": -0.09, "Au2": -0.17}, "mean_basin_volumes_Å3": {"Au": 22.9, "Bi": 26.9, "P": 19.5}}, "structure": {"cell": {"a": 6.16, "b": 15.53, "c": 5.036, "beta": 112}, "sites": [["Au", "4e", 0.25, 0.25, 0], ["Au", "4h", 0, 0.1387, 0.5], ["Bi", "4i", 0.2525, 0, 0.9827], ["P", "8j", 0.1807, 0.3623, 0.6617]], "relaxed_in": "r²SCAN", "starting_structure": "a calculated one, made by putting other elements into a structure from the Materials Project or the Crystallography Open Database and relaxing it with the learned potential PET-OMat"}, "ground_state": {"method": "r²SCAN", "program": "our DFT code", "energy_above_hull_meV_per_atom": 21, "magnetic_order": "none"}, "notes_on_the_results": {"notes": ["The remaining notes are on the crystal's structure and ground state.", "The crystal lies 21 meV per atom above another structure of this formula, one built by analogy with a form of Au₂PbP₂, in space group Cmcm."]}, "run_times": {"this_property": ["Our DFT code, r²SCAN single point with Bader charges (10 atoms, 384 k-points): 14 s on 16 vCPUs (AMD EPYC)."]}}